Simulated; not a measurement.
{"formula": "NiS", "space_group": "R3m", "property": "relaxed structure and ground state", "method": {"name": "vdW-DF3-opt2", "program": "VASP 6.6.1", "in_general": "The crystal is relaxed with density functional theory in VASP, a plane-wave PAW code, using vdW-DF3-opt2, a nonlocal van der Waals functional, with spin. DFT starts from a learned potential's guess (PET-MAD or PET-OMat) where that lies near the starting structure, and from the starting structure too where the guess goes far. A few collinear magnetic orders are tried wherever a moment survives, and the relaxation keeps the starting symmetry unless such an order lowers it. All this is at 0 K, for perfectly ordered crystals, without zero-point energy, spin–orbit coupling or a Hubbard U. VASP gives the energies, forces and stresses, and our own optimiser moves the atoms and the cell, with the stress corrected for the finite cutoff."}, "structure": {"cell": {"a": 9.502, "c": 3.133}, "sites": [["Ni", "9b", 0.088, 0.912, 0], ["S", "9b", 0.221, 0.779, 0.1445]], "relaxed_in": "vdW-DF3-opt2", "starting_structure": "a measured one from the Crystallography Open Database", "before_relaxation": {"space_group": "R3m", "cell": {"a": 9.607, "c": 3.143}, "sites": [["Ni", "9b", 0.0877, 0.9123, 0], ["S", "9b", 0.2211, 0.7789, 0.1421]]}}, "values": {"volume_Å3_per_atom": 13.61, "density_g_per_cm3": 5.54, "formation_energy_eV_per_atom": -0.454, "band_gap_eV": 0.0, "magnetic_order": "none"}, "measured": ["Measured at an unlisted temperature: a = 9.607 Å and c = 3.143 Å (Grice and Ferguson, The Canadian Mineralogist 12, 248, 1974; COD 9004078). The relaxed volume is 2.5% smaller. In the measured cell, the relaxed fractional coordinates put every atom within 0.01 Å of its measured place."], "notes_on_the_results": {"notes": ["Relaxed NiS: space group R3m, 6 atoms in the primitive cell, 13.61 Å³ per atom, 5.54 g/cm³", "Neighbours: Ni has 5 S (1 at 2.24, 2 at 2.25 and 2 at 2.35 Å) and 2 Ni at 2.51 Å. S has 5 Ni (1 at 2.24, 2 at 2.25 and 2 at 2.35 Å).", "Formation energy: −0.454 eV per atom, from ferromagnetic fcc Ni (space group Fm-3m) and orthorhombic S₈ (space group Fddd).", "Magnetism: no moments. No lower state came from starting with parallel or opposed spins.", "Band gap (vdW-DF3-opt2): none, so it is a metal. The density of states at the Fermi level, averaged over about 0.1 eV, is 0.50 per eV per atom."]}, "run_times": {"this_calculation": ["VASP, vdW-DF3-opt2 single point, 11 runs: from 33 s (6 atoms, 350 k-points, light settings) to 3.9 min (12 atoms, 180 k-points, spin-polarised, light settings) on 16 vCPUs, summing to 23 min.", "The learned potential PET-OMat, finite-difference Hessian to precondition DFT's relaxation (6 atoms): 10 s on 4 vCPUs (AMD EPYC).", "VASP, vdW-DF3-opt2 relaxation (6 atoms, 250 k-points, 4 steps): 1.9 min on 16 vCPUs (AMD EPYC).", "VASP, vdW-DF3-opt2 single point with band energies (6 atoms, 512 k-points, bands at 184 k-points): 2.0 min on 16 vCPUs (AMD EPYC).", "Together these used 7.1 vCPU-hours."]}}